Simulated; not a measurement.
{"formula": "Y4PtIn", "space_group": "F-43m", "property": "electric field gradients and quadrupole couplings", "method": {"name": "r²SCAN", "program": "dft", "known_error": "These runs use's own PAW data, which differ from the ground state's."}, "notes": ["The gradients are for atoms at rest. Vzz is the tensor's principal value of largest size. A coupling is the size of eQVzz/h, for the isotope's tabulated quadrupole moment Q (Stone, IAEA, INDC(NDS)-0833, 2021). A site's number counts its element's sites in the structure's order.", "Spin–orbit coupling is left out, which can move the gradients at and beside Pt and In. In our tests it moved some heavy elements' by next to nothing, and Bi's in Bi₂Se₃ by over half.", "We haven't compared a gradient at Pt with measurement, so the known error doesn't cover it."], "caution": "Some of these results are doubtful; see the notes after them.", "structure": {"cell": {"a": 13.769}, "sites": [["Y", "16e", 0.1011, 0.1011, 0.1011], ["Y", "24f", 0.3113, 0, 0], ["Y", "24g", 0.5595, 0.25, 0.25], ["Pt", "16e", 0.8927, 0.8927, 0.8927], ["In", "16e", 0.3335, 0.3335, 0.3335]], "relaxed_in": "r²SCAN", "starting_structure": "a calculated one from the Alexandria database"}, "values": {"sites": {"Y1": {"Vzz_1e21_V_per_m2": 1.26, "asymmetry": 0.0}, "Y2": {"Vzz_1e21_V_per_m2": 2.4, "asymmetry": 0.2}, "Y3": {"Vzz_1e21_V_per_m2": -8.15, "asymmetry": 0.16}, "Pt": {"Vzz_1e21_V_per_m2": 40.2, "asymmetry": 0.0, "Vzz_axis": "along ⟨111⟩"}, "In": {"Vzz_1e21_V_per_m2": 12.4, "asymmetry": 0.0, "isotope": "115In", "quadrupole_coupling_size_MHz": 232, "highest_NQR_line_MHz": 38.7}}}, "ground_state": {"method": "r²SCAN", "program": "dft", "energy_above_hull_meV_per_atom": 1, "magnetic_order": "none"}, "notes_on_the_results": {"notes": ["Among the atoms of Pt, Vzz lies along 4 different directions.", "By Löwdin's projections in the DFT code, Pt's d orbitals hold 8.97 electrons, and dxy + dx²−y² − (dxz + dyz)/2 − dz² is −0.02, with z along the axis of Vzz. These counts move charge from anions to cations, so they compare only between sites with like neighbours, and to about 0.03 electron. A positive imbalance makes Vzz more positive, but uneven p orbitals, which aren't counted, often outweigh it.", "The gradient at Pt is what is left of large parts that cancel.", "At Y1, Y2, Y3 and In, a coarser mesh of k-points may change the gradient by up to a quarter, or by 0.04 × 10²¹ V/m² where it is small."]}, "run_times": {"this_property": ["r²SCAN single point with electric field gradients (24 atoms, 7×7×7 k-mesh): 60 s on 4 vCPUs (Intel Xeon).", "r²SCAN single point with electric field gradients on a coarser k-mesh as a check (24 atoms, 5×5×5 k-mesh): 28 s on 4 vCPUs (Intel Xeon).", "r²SCAN single point (24 atoms, 5×5×5 k-mesh): 59 s on 4 vCPUs (Intel Xeon).", "Together these used 9.8 vCPU-minutes."]}}